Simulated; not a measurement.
{"material": "amorphous Al₅₂B₂₀Si₁₆Zr₁₂ oxide", "family": "silicate glasses and oxynitrides", "design": {"base": "Al", "second": "Si", "second_percent": 16, "third": "B", "third_percent": 20, "fourth": "Zr", "fourth_percent": 12, "nitrogen": 0}, "nominal_atomic_percent": {"Al": 19.7, "B": 7.58, "O": 62.12, "Si": 6.06, "Zr": 4.55}, "method": "One cell of this glass, which learned potentials quenched from the melt and DFT then relaxed. One cell's values scatter about the glass's. Springs kept the hot anions from pairing. So fast a quench leaves more disorder than a real glass has, and the composition may really crystallise or unmix. VASP then calculated the cells in r²SCAN+rVV10 at one k-point, without spin. A cell counts as relaxed if no force is over 0.15 eV/Å. A learned potential proposes how the ions follow a strain or a field, and directions in which it slides are pinned. That can leave one cell's modulus a fifth too high. The moduli are Voigt's averages, an upper bound. Neighbours are counted within 1.32 times the cation's usual distance to its three nearest anions, and their means are over the cations. The mean bond length averages each kind of bond's median. The formation energy is from the elements' crystals and molecules, whose runs had their own cutoff and k-meshes, with no correction. The electrons' responses are plain r²SCAN's. The spectrum is of independent electrons on a finer mesh, with the empty bands raised by HSE06's shift. Tauc's line is fitted where α is 30,000 to 200,000 per cm, and no gap is given where it ends well below the cells' lowest transitions. The index is at 633 nm, from ε∞ in a finite field, with that spectrum's dispersion.", "check_against_measurements": {"summary": "Against measurements on dense films and bulk glasses of oxides and oxynitrides, this method's mean error, and its root-mean-square error in a change, were: density 1% low and 5% (45 cases); Young's modulus 18% low and 21% (29 cases); index 1% high and 3% (34 cases); dielectric constant κ 3% low and 37% (76 cases); Tauc gap 13% low and 23% (31 cases, and 1 with no value). Over amorphous materials of all sorts, they were 1% high and 2% for 50 bond lengths, and 1% high and 13% for 53 coordination numbers. No formation energy or thermal conductivity was compared.", "properties": {"density": {"bar": "met", "least_change_taken_as_resolved": "12%"}, "Young's modulus": {"bar": "missed, with an error in a change of 21% (23% among films), against a bar of 11% and 64% for predicting no change", "least_change_taken_as_resolved": "26%"}, "refractive index": {"bar": "missed, with an error in a change of 4.1% among films, against a bar of 3.5% and 19% for predicting no change", "least_change_taken_as_resolved": "7%"}, "dielectric constant κ": {"bar": "missed, with an error in a change of 37% (45% among films), against a bar of 15% and 90% for predicting no change", "least_change_taken_as_resolved": "57%"}, "Tauc gap": {"bar": "missed, with an error in a change of 23%, against a bar of 9% and 39% for predicting no change", "least_change_taken_as_resolved": "26%"}, "mean bond length": {"bar": "missed, with an error in a change of 2.7% among films, against a bar of 2% and 22% for predicting no change", "least_change_taken_as_resolved": "4%"}, "mean coordination number": {"bar": "missed, with an error in a change of 13% (15% among films), against a bar of 10% and 69% for predicting no change", "least_change_taken_as_resolved": "17%"}}}, "atoms_in_the_cell": {"Al": 20, "B": 8, "O": 62, "Si": 6, "Zr": 4}, "density_g_per_cm3": 3.141, "youngs_modulus_gpa": 106.197, "mean_coordination": 4.342, "mean_bond_length_angstrom": 1.771, "formation_energy_ev_per_atom": -3.06, "static_dielectric_constant": 8.482, "refractive_index": 1.689, "tauc_gap_ev": 5.431, "bulk_modulus_gpa": 92.697, "shear_modulus_gpa": 40.562, "electronic_dielectric_constant": 2.806, "hse06_gap_between_levels_at_gamma_ev": 5.23, "failures": [], "structure_from_the_learned_potential": {"cubic_cell_side_angstrom": 10.449, "positions_angstrom": {"Al": [[7.792, 2.874, 10.218], [3.939, 4.091, 8.23], [9.465, 0.308, 0.694], [9.034, 0.598, 3.441], [7.06, 5.863, 5.953], [7.342, 8.845, 1.069], [4.131, 6.165, 6.099], [2.711, 7.997, 9.936], [1.425, 3.325, 7.016], [5.457, 10.254, 9.076], [3.74, 9.856, 3.972], [1.28, 6.43, 6.111], [10.154, 7.692, 0.142], [7.616, 2.501, 5.233], [0.657, 0.464, 6.23], [7.901, 6.917, 9.074], [0.911, 10.231, 9.0], [2.717, 8.969, 6.968], [8.46, 1.044, 8.189], [3.137, 1.435, 0.213]], "B": [[5.175, 6.077, 9.666], [9.086, 7.335, 6.774], [1.015, 1.565, 2.16], [1.135, 4.258, 9.323], [7.7, 4.159, 7.552], [2.919, 1.286, 8.164], [7.451, 0.052, 5.64], [5.014, 2.028, 3.991]], "O": [[6.26, 2.798, 0.55], [8.586, 4.106, 0.691], [3.906, 6.126, 4.35], [9.964, 8.321, 3.579], [3.55, 3.22, 0.612], [0.398, 3.704, 8.383], [0.612, 2.23, 5.965], [4.702, 9.022, 7.955], [5.662, 7.098, 6.326], [1.327, 2.458, 3.12], [8.419, 8.173, 10.356], [5.107, 4.768, 9.313], [8.356, 7.934, 7.722], [2.463, 0.395, 7.09], [4.097, 1.051, 4.119], [1.886, 4.988, 2.752], [7.697, 4.026, 6.147], [8.01, 1.129, 6.375], [4.788, 9.026, 2.734], [1.794, 1.095, 1.236], [7.854, 3.109, 8.397], [1.468, 7.036, 4.433], [0.082, 9.534, 10.406], [4.151, 1.042, 8.988], [9.552, 5.071, 3.863], [2.799, 7.055, 6.812], [6.654, 5.861, 4.162], [4.982, 2.946, 2.959], [9.493, 6.13, 9.582], [1.423, 7.045, 0.188], [5.993, 2.19, 4.902], [4.079, 9.033, 5.557], [5.825, 9.404, 0.295], [7.69, 10.379, 4.346], [2.99, 2.678, 7.633], [10.35, 6.931, 6.939], [2.422, 4.717, 9.125], [4.504, 4.658, 6.717], [4.463, 0.896, 1.286], [10.414, 0.088, 4.557], [10.132, 1.133, 2.097], [1.911, 1.241, 9.244], [8.245, 10.158, 1.81], [9.74, 6.428, 1.548], [7.477, 5.488, 7.792], [3.275, 6.929, 2.16], [2.127, 9.426, 3.489], [8.932, 2.365, 4.081], [4.933, 5.027, 1.583], [6.649, 9.605, 6.264], [1.94, 8.831, 8.587], [8.408, 6.983, 5.577], [1.388, 4.67, 5.855], [8.922, 1.488, 9.974], [10.142, 0.313, 7.78], [7.007, 0.32, 8.725], [3.932, 6.693, 10.017], [0.732, 4.452, 0.222], [1.209, 9.11, 5.927], [3.279, 9.323, 0.408], [7.087, 7.525, 2.233], [6.291, 6.798, 9.775]], "Si": [[9.682, 5.198, 0.461], [0.791, 9.058, 4.297], [5.392, 8.714, 6.514], [2.508, 6.294, 3.458], [4.542, 9.759, 1.284], [5.027, 3.319, 1.412]], "Zr": [[8.724, 6.765, 3.45], [5.372, 6.594, 2.796], [2.743, 5.315, 0.803], [0.251, 3.532, 4.294]]}}, "structure_relaxed_by_dft": {"cubic_cell_side_angstrom": 10.439, "positions_angstrom": {"Al": [[7.784, 2.861, 10.214], [3.941, 4.087, 8.219], [9.461, 0.302, 0.694], [9.027, 0.606, 3.429], [7.044, 5.856, 5.949], [7.335, 8.835, 1.065], [4.127, 6.155, 6.087], [2.713, 7.986, 9.929], [1.423, 3.328, 7.004], [5.451, 10.247, 9.07], [3.729, 9.845, 3.977], [1.272, 6.43, 6.101], [10.158, 7.682, 0.157], [7.617, 2.508, 5.227], [0.649, 0.465, 6.22], [7.902, 6.914, 9.073], [0.912, 10.218, 8.99], [2.71, 8.958, 6.957], [8.455, 1.047, 8.179], [3.137, 1.432, 0.202]], "B": [[5.179, 6.068, 9.661], [9.07, 7.338, 6.77], [1.033, 1.549, 2.161], [1.129, 4.256, 9.308], [7.696, 4.165, 7.554], [2.917, 1.286, 8.147], [7.441, 0.058, 5.628], [5.0, 2.03, 4.004]], "O": [[6.259, 2.791, 0.564], [8.586, 4.082, 0.711], [3.892, 6.124, 4.343], [9.949, 8.321, 3.561], [3.543, 3.21, 0.604], [0.389, 3.704, 8.365], [0.603, 2.231, 5.961], [4.692, 9.014, 7.958], [5.653, 7.093, 6.324], [1.344, 2.439, 3.128], [8.425, 8.164, 10.357], [5.106, 4.757, 9.308], [8.342, 7.941, 7.723], [2.45, 0.39, 7.075], [4.082, 1.05, 4.131], [1.88, 4.986, 2.738], [7.686, 4.029, 6.145], [8.011, 1.135, 6.369], [4.787, 9.028, 2.741], [1.811, 1.073, 1.234], [7.853, 3.11, 8.398], [1.454, 7.034, 4.423], [0.094, 9.52, 10.403], [4.146, 1.039, 8.978], [9.541, 5.067, 3.881], [2.795, 7.049, 6.798], [6.635, 5.856, 4.162], [4.96, 2.953, 2.971], [9.482, 6.111, 9.58], [1.424, 7.031, 0.18], [5.993, 2.189, 4.906], [4.066, 9.022, 5.559], [5.823, 9.4, 0.293], [7.678, 10.383, 4.33], [2.986, 2.679, 7.618], [10.331, 6.911, 6.933], [2.42, 4.717, 9.105], [4.527, 4.655, 6.71], [4.465, 0.904, 1.284], [10.396, 0.093, 4.555], [10.134, 1.122, 2.092], [1.905, 1.238, 9.232], [8.229, 10.155, 1.805], [9.735, 6.415, 1.558], [7.478, 5.497, 7.79], [3.276, 6.928, 2.15], [2.122, 9.419, 3.484], [8.93, 2.369, 4.069], [4.923, 5.017, 1.574], [6.631, 9.6, 6.24], [1.943, 8.82, 8.579], [8.391, 6.989, 5.57], [1.408, 4.673, 5.849], [8.917, 1.478, 9.962], [10.13, 0.309, 7.775], [6.994, 0.33, 8.704], [3.933, 6.692, 9.995], [0.735, 4.44, 0.225], [1.196, 9.097, 5.922], [3.284, 9.31, 0.408], [7.079, 7.519, 2.231], [6.303, 6.782, 9.791]], "Si": [[9.676, 5.183, 0.473], [0.78, 9.054, 4.289], [5.384, 8.707, 6.516], [2.5, 6.298, 3.446], [4.542, 9.758, 1.287], [5.016, 3.308, 1.417]], "Zr": [[8.708, 6.761, 3.455], [5.364, 6.586, 2.784], [2.744, 5.298, 0.796], [0.266, 3.535, 4.285]]}}, "run_times": ["melt and quench on the learned potential PET-MAD-S 1.6 (with VASP's single points, to correct its pressure), 6 runs (98 to 103 atoms): 6,035 to 6,492 s each on 4 vCPUs (AMD EPYC).", "r²SCAN+rVV10 relaxation in VASP, 6 runs (98 to 103 atoms): 333 to 875 s each on 16 vCPUs (AMD EPYC, Intel Xeon).", "r²SCAN response to a field in VASP, 4 runs (98 to 103 atoms): 1,239 to 1,601 s each on 16 vCPUs (AMD EPYC).", "r²SCAN+rVV10 force constants in VASP, 4 runs (98 to 103 atoms): 547 to 583 s each on 16 vCPUs (AMD EPYC, Intel Xeon).", "r²SCAN+rVV10 elastic constants in VASP, 5 runs (98 to 103 atoms): 681 to 996 s each on 16 vCPUs (AMD EPYC, Intel Xeon).", "HSE06 levels in VASP, 4 runs (98 to 103 atoms): 125 to 235 s each on 16 vCPUs (AMD EPYC, Intel Xeon).", "r²SCAN optical spectrum in VASP, 4 runs (98 to 103 atoms): 400 to 758 s each on 16 vCPUs (AMD EPYC, Intel Xeon).", "r²SCAN+rVV10 elastic constants in VASP, with no result: 612 s on 16 vCPUs (AMD EPYC)."]}